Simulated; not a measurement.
{"formula": "C8H8CoN4O2S2", "space_group": "P2_1/c", "property": "lattice thermal conductivity", "of": {"temperature_K": 300}, "method": {"name": "the phonons' Boltzmann equation by relaxation times, with three-phonon and isotope scattering but none by spins, and wave-like tunnelling between branches, on forces from r²SCAN+rVV10", "program": "The DFT code and phono3py 4.13, with our own scripts for the force constants", "known_error": "In our tests near 300 K, some in PBEsol, crystals that were too anharmonic for this method or had imaginary modes came out at 0.3 to 4 times the measured value."}, "notes": ["Hydrogen's zero-point motion is large, and its effect on the force constants is left out.", "The remaining notes are on the crystal's structure and ground state.", "Without a U, the gap in r²SCAN+rVV10 of a compound with moments on an open d shell can be several times too narrow.", "r²SCAN+rVV10 can choose the wrong magnetic order, or give one to a crystal that really has none."], "caution": "Some of these results are doubtful; see the notes after them.", "values": {"conductivity_W_per_m_K": null}, "structure": {"cell": {"a": 5.693, "b": 14.158, "c": 6.802, "beta": 96.58}, "sites": [["Co", "2a", 0, 0, 0], ["C", "4e", 0.2151, 0.1662, 0.4506], ["C", "4e", 0.366, 0.0813, 0.4741], ["C", "4e", 0.4094, 0.5821, 0.9277], ["C", "4e", 0.4809, 0.1091, 0.0147], ["O", "4e", 0.0665, 0.5066, 0.804], ["N", "4e", 0.2781, 0.5026, 0.8996], ["N", "4e", 0.2875, 0.0792, 0.9905], ["H", "4e", 0.05, 0.1527, 0.5128], ["H", "4e", 0.1694, 0.1834, 0.2946], ["H", "4e", 0.3068, 0.2257, 0.5257], ["H", "4e", 0.3288, 0.646, 0.865], ["S", "4e", 0.2509, 0.6507, 0.4529]], "relaxed_in": "r²SCAN+rVV10", "starting_structure": "a measured one from the Crystallography Open Database"}, "ground_state": {"method": "r²SCAN+rVV10", "program": "dft", "energy_above_hull_meV_per_atom": 371, "magnetic_order": "antiferromagnetic"}, "notes_on_the_results": {"notes": ["The conductivity isn't settled, since the fitted force constants give imaginary phonons, among them one of 9i cm⁻¹ at Γ, with 28% of its kinetic energy on C, 23% on S, 17% on Co and 17% on N, which may be the fit's error or a real instability.", "With the imaginary modes simply left out, phono3py gives 1.3 W/(m K) at 300 K, as a mean over directions, with principal values from 0.93 to 2.0. That is by relaxation times and tunnelling, and without four-phonon scattering. It may be far off, and counts as no value. In our test in DFT, five real crystals with modes of up to 110i cm⁻¹ came out at 0.3 to 1.9 times their measured conductivities.", "The forces are those of the antiferromagnetic state that was calculated, at 0 K. Its spins then have less symmetry than the crystal, so the fit averages the force constants over their domains, and misses the harmonic forces by 0.3%. Heat that the spins carry is left out, and so is their scattering of phonons. That scattering would lower the lattice's part, above all where the spins are disordered. In our test at 300 K, MnF₂, MnO and MnTe, and NiO and Fe₂O₃ with a U, came out at 0.7 to 1.4 times their measured conductivities, but Cr₂O₃ at 3.4 times.", "In its harmonic spectrum, by frozen waves, a mode at Γ or on the zone's boundary is too soft, beside the calculation's noise, to be sure of its frequency or that it's real."]}, "run_times": {"this_property": ["Drawing of randomly displaced supercells: 25 s on 4 vCPUs (Intel Xeon).", "r²SCAN+rVV10 single point, 38 runs (spin-polarised): from 73 s (300 atoms, 3 k-points) to 9.6 min (500 atoms, 1 k-point) on 16 vCPUs, summing to 2.6 h.", "r²SCAN+rVV10 single point, 2 runs (500 atoms, 2×2×2 k-mesh, spin-polarised): 9.8 to 15 min each on 32 vCPUs (Intel Xeon).", "PBEsol+U single point, 2 runs (100 atoms, 12 k-points, spin-polarised): 28 to 53 s each on 16 vCPUs (Intel Xeon).", "PBEsol+U search for the lowest filling of the orbitals (100 atoms, 3 k-points, spin-polarised, light settings): 1.8 min on 16 vCPUs (Intel Xeon).", "PBEsol+U relaxation, 3 runs (100 atoms, spin-polarised): from 77 s (40 k-points, 2 steps) to 6.7 min (12 k-points, 14 steps) on 16 vCPUs (Intel Xeon), summing to 9.5 min.", "PBEsol+U single point with band energies, 3 runs (100 atoms, 40 k-points, spin-polarised): from 89 s (bands at 15 k-points) to 3.1 min (bands at 27 k-points) on 16 vCPUs (Intel Xeon), summing to 7.5 min.", "PBEsol+U DFPT permittivity and Born charges with their ground state (100 atoms, 20 k-points, further k-points of its own for the field's response, spin-polarised): 4.4 min on 16 vCPUs (AMD EPYC).", "phono3py, harmonic phonons, after a fit of force constants to given forces (50 atoms, 75 q-points): 19 min on 16 vCPUs (AMD EPYC).", "phono3py, phonon Boltzmann transport by relaxation times with three-phonon scattering, after a fit of force constants to given forces (50 atoms, 75 q-points): 28 min on 16 vCPUs (AMD EPYC).", "Together these used 74 vCPU-hours."]}}